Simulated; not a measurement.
{"formula": "NiRhSb6", "space_group": "C2/m", "property": "Bader charges", "method": {"name": "r²SCAN+rVV10, with Bader's analysis of the density", "program": "our DFT code", "known_error": "In our tests on over 100 crystals, our DFT code's and VASP's mean charges of an element differed by 0.01 e in the median, and by about 0.3 e at most, in perchlorates, where our DFT code's match a calculation with all the electrons."}, "notes": ["Sites are numbered by element in the order of the structure's list, and are given only where an element's atoms differ by 0.05 e or more.", "A Bader charge is not an oxidation state: in a salt it's usually smaller, and in an alloy it also counts how the atoms share the space.", "Our own script averages the atoms' charges, and gives any maximum of the density on a bond between two like atoms of a non-metal or metalloid to those atoms.", "Electrons between the atoms, as in an electride, count as an atom's unless the density has a maximum there.", "The values leave out spin–orbit coupling."], "structure": {"cell": {"a": 13.023, "b": 9.231, "c": 9.209, "beta": 134.99}, "sites": [["Ni", "4e", 0.25, 0.25, 0], ["Rh", "4f", 0.25, 0.25, 0.5], ["Sb", "4i", 0.1531, 0, 0.312], ["Sb", "4i", 0.1589, 0, 0.9951], ["Sb", "8j", 0.0038, 0.3383, 0.6604], ["Sb", "8j", 0.1617, 0.3438, 0.1581]], "relaxed_in": "r²SCAN+rVV10", "starting_structure": "a calculated one from the Alexandria database"}, "values": {"mean_charges_e": {"Ni": -0.25, "Rh": -0.62, "Sb": 0.15}, "charges_of_unlike_sites_e": {"Sb1": 0.2, "Sb2": 0.09, "Sb3": 0.15, "Sb4": 0.14}, "mean_basin_volumes_Å3": {"Ni": 14.1, "Rh": 19.7, "Sb": 26.8}}, "ground_state": {"method": "r²SCAN+rVV10", "program": "our DFT code", "energy_above_hull_meV_per_atom": 27, "magnetic_order": "none"}, "run_times": {"this_property": ["Our DFT code, r²SCAN+rVV10 single point with Bader charges (16 atoms, 256 k-points): 25 s on 16 vCPUs (AMD EPYC)."]}}